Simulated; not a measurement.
{"fragment": "AlH2(CH2CHCH2)", "formula": "AlC3H7", "face": "NiAl(110)", "about": "Part of a network of reactions for the thermal atomic layer deposition of NiAl on itself. The slab was cut from the crystal at rev-vdW-DF2's lattice (a = 2.881 Å), and is 6.2 Å thick, with its lowest 50% of atoms held and Al and Ni outermost. In rev-vdW-DF2 it had the lowest surface energy of 8 endings of 5 low-index faces that aren't polar, each in its smallest cell, at chemical potentials midway between those of the film's equilibria with its two neighbouring solids. In rev-vdW-DF2's tests of this slab with Cl, CO and an adatom, a finer k-mesh than the energies' moved an energy of adsorption by up to 0.02 eV (1.2%), a wider cell (where the site was the same) by 0.01 eV (1.1%), and more held layers by 0.04 eV (2.9%), where the percentages are of those energies' mean size.", "method": "Plane-wave PAW DFT. rev-vdW-DF2 made the structures and vibrations, from starts that learned potentials proposed, and r²SCAN+rVV10, optB88-vdW and RPBE are single points on those structures. optB88-vdW is close kin to rev-vdW-DF2, so their agreement shows little, and RPBE has no dispersion, so it binds large fragments too weakly. A star marks what is adsorbed. Each fragment is alone in its cell on a clean face, where a film that grows is crowded and rough. Energies are electronic, with no zero-point energy unless they say so. The slab is Al32Ni32, with its lowest 32 atoms held, in a cell of 0.94 nm² by 25 Å, with a dipole correction. Its k-mesh is 2×2 shifted for structures and 3×3 for energies, which are extrapolated from a Gaussian smearing of 0.2 eV. Each energy had a search for lower electronic states. rev-vdW-DF2's also tested for a magnet, and the other methods have spin only where it found one. Free molecules and solids were relaxed in rev-vdW-DF2 too, in cells and meshes of their own, and each method has one cutoff for them and the slab. Atoms count as bonded within 1.22 times the sum of their covalent radii plus 0.1 Å, and hollows of different stacking aren't told apart. Wavenumbers are with the slab held still, so by the reduced mass the stretch of a bond to one of its atoms is too low, by up to about half where that atom is much the lighter.", "search": "The learned potential PET-MAD relaxed 112 starts, which were made by docking it at random sites. It then tried 64 changes to the lowest. Another learned potential relaxed 144 more starts. DFT relaxed 5 of the proposed structures.", "known_errors": ["Against 9 binding energies of H, O and small molecules on Ru, Rh and Ir, derived from measurements, the mean absolute error was 0.33 eV (29% of the mean size) in rev-vdW-DF2, 0.49 (43%) in r²SCAN+rVV10, 0.33 (29%) in optB88-vdW and 0.29 (25%) in RPBE. In rev-vdW-DF2, all of them were too strong. RPBE's error is mostly that of NH₃ and two alkanes, which it binds too weakly or not at all. In rev-vdW-DF2, 7 differences between them of over 0.2 eV (0.61 on average) were 25% off, and 100% had the right sign. So rev-vdW-DF2 missed our pass mark (0.2 eV and 25%, with differences under 50% off and 85% right in sign). Trends between faces are barely tested. No measured case had a halogen, a precursor or a large ligand, or was on Mo or a compound.", "In all 26 whole reactions that were checked against tabulated enthalpies (of metal halides, carbonyls and RuO₄), all four methods put the way from the gaseous precursor to the film too far uphill, by a mean 1.6 to 1.9 eV a molecule (47% to 57% of the mean size). Their spread doesn't show this error, and how it's shared among the steps is unknown.", "A random 75 early fragments were searched again, about three times as hard and from another seed. In rev-vdW-DF2 that found a state over 0.1 eV lower (3% of a mean formation energy) in 6 of them, by at most 0.8 eV. The larger ones among them had had about 50 to 65 starts on PET-MAD, where later ones have 112."], "first_starts_that_became_something_else_on_PET-MAD": {"AlH(CH2CHCH2)* + H*": 29, "Al(CH2CHCH2)* + 2 H*": 4, "AlH(CH3CHCH2)*": 1}, "adsorption_energy_eV": {"reaction": "AlH2(CH2CHCH2)(g) → AlH2(CH2CHCH2)*", "rev-vdW-DF2": -2.12, "r²SCAN+rVV10": -2.45, "optB88-vdW": -2.07, "RPBE": -1.29, "range": "1.16 eV, 59% of their mean size (0.38 eV without RPBE)", "signs": "agree"}, "formation_energy_eV": {"reaction": "Al(solid) + 3 CH4(g) → AlH2(CH2CHCH2)* + 2.5 H2(g)", "rev-vdW-DF2": 1.98, "r²SCAN+rVV10": 2.06, "optB88-vdW": 1.84, "RPBE": 3.06, "range": "1.22 eV, 55% of their mean size (0.22 eV without RPBE)", "signs": "agree"}, "desorption": {"about": "Whole, by detailed balance with an ideal gas, assuming that every collision sticks with no barrier, on 15 sites a nm². It may react sooner. The adsorbate's atoms vibrate harmonically on a rigid slab, with imaginary modes and those under 50 cm⁻¹ raised to that, which understates the entropy of what is loosely bound.", "°C": [200, 300, 400], "rev-vdW-DF2_zero_point_change_on_adsorbing_eV": 0.05, "free_energy_of_adsorption_at_10_Pa_eV": {"rev-vdW-DF2": [-0.76, -0.49, -0.22], "r²SCAN+rVV10": [-1.09, -0.82, -0.55], "optB88-vdW": [-0.72, -0.44, -0.17], "RPBE": [0.06, 0.34, 0.6]}, "log10_rate_constant_per_s": {"rev-vdW-DF2": [-4.1, -0.4, 2.3], "r²SCAN+rVV10": [-7.6, -3.2, -0.2], "optB88-vdW": [-3.6, 0.0, 2.6], "RPBE": [4.7, 6.9, 8.4], "range": [12.3, 10.1, 8.6], "range_without_RPBE": [4.0, 3.2, 2.8]}}, "in_rev-vdW-DF2": {"bonded": "Al to 2 Al and 2 Ni; H to 1 Al; H to 1 Ni", "bonds_to_the_slab_Å": {"Al1–Ni(s)": [2.39, 2.47], "Al1–Al(s)": [2.62, 2.97], "H10–Al(s)": [1.78], "H11–Ni(s)": [1.56]}, "own_bonds_Å": {"Al1–C2": 2.0, "C2–C5": 1.48, "C5–C7": 1.35, "Al1–H10": 1.74, "Al1–H11": 1.85}, "bader_charge_e": 0.02, "bader_charges_e": {"Al1": 1.98, "C2": -0.61, "C5": -0.05, "C7": -0.11}, "work_function_eV": {"clean": 4.89, "with_it": 4.45}, "d_band_centre_of_the_bonded_atoms_when_clean_eV": -1.53, "largest_move_of_a_slab_atom_Å": 0.15, "wavenumbers_cm-1": "39 74 85 99 168 198 226 294 365 404 563 598 665 698 853 921 924 969 986 999 1145 1182 1281 1282 1381 1416 1580 1591 2962 3015 3033 3035 3128", "poses_and_their_eV_above_it_on_the_structures_mesh": [["Al to 2 Al and 2 Ni; H to 1 Al; H to 1 Ni", 0.0], ["Al to 2 Al and 2 Ni; H to 1 Ni; H to 1 Al", 0.0], ["Al to 2 Al and 2 Ni; H to 1 Ni (×2)", 0.1]], "structure_Å": "Al1 0.00 0.00 1.83; C2 0.77 -0.34 3.64; H3 1.49 0.45 3.87; H4 -0.03 -0.36 4.39; C5 1.40 -1.66 3.44; H6 0.75 -2.53 3.55; C7 2.67 -1.88 3.03; H8 3.05 -2.89 2.87; H9 3.39 -1.06 2.92; H10 -1.49 0.90 1.83; H11 -0.92 -1.58 1.49; Al(s) -1.64 1.02 0.06; Al(s) 1.86 -1.45 0.02; Ni(s) 0.98 0.88 -0.17; Ni(s) -0.68 -1.46 -0.05"}, "run_times": ["a search for a fragment's poses with the learned potential PET-MAD (75 atoms): 658 s on 16 vCPUs (AMD EPYC).", "relaxations with a learned potential, and not DFT (75 atoms): 32 s on one shared H100.", "rev-vdW-DF2 relaxation of a slab, 6 runs (64 to 75 atoms): 23 to 196 s each on 16 vCPUs (AMD EPYC).", "rev-vdW-DF2 single point on a slab, with a search for lower electronic states, 3 runs (64 to 75 atoms): 12 to 249 s each on 16 vCPUs (AMD EPYC).", "r²SCAN+rVV10 single point on a slab, with a search for lower electronic states, 2 runs (64 to 75 atoms): 68 to 130 s each on 16 vCPUs (AMD EPYC).", "optB88-vdW single point on a slab, with a search for lower electronic states, 2 runs (64 to 75 atoms): 25 to 49 s each on 16 vCPUs (AMD EPYC).", "RPBE single point on a slab, with a search for lower electronic states, 2 runs (64 to 75 atoms): 17 to 29 s each on 16 vCPUs (AMD EPYC).", "rev-vdW-DF2 force constants of an adsorbate by finite differences in the DFT code, 2 runs (75 atoms): 328 to 412 s each on 16 vCPUs (AMD EPYC)."]}